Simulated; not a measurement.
{"formula": "C24H18N6", "space_group": "P-1", "property": "band gap", "method": {"name": "HSE06, without phonons or spin–orbit coupling, but for the values that name the coupling", "program": "dft", "known_error": ""}, "notes": ["The change that spin–orbit coupling makes to the gap is from HSE06 made self-consistent with it.", "Coordinates of k are in the reciprocal axes of the conventional cell."], "values": {"band_gap_eV": 0.49, "gap_type": "indirect", "valence_top_at": "zone-boundary point k = (0, 0.5, 0.5)", "conduction_bottom_at": "zone-boundary point k = (0, 0, 0.5)", "least_direct_gap_eV": 0.53, "least_direct_gap_at": "Γ", "band_gap_with_spin_orbit_eV": 0.49, "least_direct_gap_with_spin_orbit_eV": 0.53}, "structure": {"cell": {"a": 6.697, "b": 8.496, "c": 9.448, "alpha": 70.18, "beta": 71.23, "gamma": 68.5}, "sites": [["C", "2i", 0.0206, 0.2536, 0.368], ["C", "2i", 0.0447, 0.4147, 0.2744], ["C", "2i", 0.0712, 0.9627, 0.4389], ["C", "2i", 0.1306, 0.0977, 0.3138], ["C", "2i", 0.1751, 0.4204, 0.126], ["C", "2i", 0.215, 0.0461, 0.8017], ["C", "2i", 0.2612, 0.108, 0.1635], ["C", "2i", 0.281, 0.2691, 0.0706], ["C", "2i", 0.3584, 0.0257, 0.6473], ["C", "2i", 0.4139, 0.1624, 0.5343], ["C", "2i", 0.4464, 0.8557, 0.6138], ["C", "2i", 0.4723, 0.5646, 0.704], ["H", "2i", 0.0351, 0.4679, 0.6839], ["H", "2i", 0.0472, 0.0491, 0.8096], ["H", "2i", 0.2195, 0.7001, 0.4232], ["H", "2i", 0.1962, 0.5447, 0.0504], ["H", "2i", 0.2091, 0.1666, 0.8223], ["H", "2i", 0.2748, 0.9353, 0.8932], ["H", "2i", 0.3458, -0.0098, 0.1225], ["H", "2i", 0.3575, 0.2908, 0.5564], ["H", "2i", 0.3808, 0.281, 0.9539], ["N", "2i", 0.0992, 0.7866, 0.4816], ["N", "2i", 0.3939, 0.7216, 0.7245], ["N", "2i", 0.4676, 0.582, 0.3003]], "relaxed_in": "r²SCAN+rVV10", "starting_structure": "a measured one from the Crystallography Open Database"}, "ground_state": {"method": "r²SCAN+rVV10", "program": "dft", "energy_above_hull_meV_per_atom": 233, "band_gap_eV": 0.2, "magnetic_order": "none"}, "notes_on_the_results": {"notes": ["The remaining notes are on the crystal's structure and ground state.", "Its volume ends 6% smaller than in the measured structure from which it began. The calculation leaves out thermal and zero-point expansion."]}, "run_times": {"this_property": ["HSE06 single point with band energies, 2 runs (48 atoms, 36 k-points): 24 s (bands at 6 k-points) and 45 s (bands at 7 k-points) on 32 vCPUs (Intel Xeon).", "HSE06 single point with band energies, 2 runs (48 atoms, 12 k-points): 15 s (bands at 6 k-points) and 23 s (bands at 7 k-points) on 16 vCPUs (AMD EPYC).", "r²SCAN+SOC single point with band energies (48 atoms, 36 k-points, with a search for the band edges over many further k-points): 16 s on 16 vCPUs (AMD EPYC).", "HSE06+SOC single point with band energies, 2 runs (48 atoms, 12 k-points): 61 s (bands at 2 k-points) and 1.8 min (bands at 7 k-points) on 32 vCPUs.", "r²SCAN single point, 2 runs (48 atoms): 6 s (24 k-points) and 15 s (100 k-points) on 16 vCPUs (AMD EPYC).", "r²SCAN single point with band energies, 2 runs (48 atoms, 60 k-points): 9 s (bands at 21 k-points) and 18 s (bands at 149 k-points) on 16 vCPUs.", "Together these used 2.5 vCPU-hours."]}}